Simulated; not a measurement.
{"formula": "Y2ScRh4Ge3", "space_group": "P-4m2", "property": "plasma frequency and Fermi velocity", "method": {"name": "r²SCAN", "program": "The DFT code and BoltzTraP2 26.3.1", "known_error": "In our tests on 28 metals, its plasma frequencies missed the measured ones by 13% in the median and were mostly too high, most of all in the magnets Fe and FeSn, at 1.7 and 2.6 times the measured."}, "notes": ["BoltzTraP2 interpolated the bands from 288 irreducible k-points. The sums over the Fermi surface are at 300 K, without spin–orbit coupling. The plasma frequency is Drude's, unscreened. All electrons are taken to have one mean free path λ, which isn't calculated. Correlations that make electrons heavier are left out."], "values": {"plasma_frequency_eV": 3.39, "rms_fermi_velocity_1e5_m_per_s": 4.06, "resistivity_times_mean_free_path_1e-16_ohm_m2": 18.4, "lowest_plasma_frequency_eV": 2.98, "highest_plasma_frequency_eV": 3.57, "resistivity_times_mean_free_path_along_best_axis_1e-16_ohm_m2": 16.0, "resistivity_times_mean_free_path_along_worst_axis_1e-16_ohm_m2": 26.2}, "structure": {"cell": {"a": 4.075, "c": 10.892}, "sites": [["Y", "2g", 0, 0.5, 0.266], ["Sc", "1a", 0, 0, 0], ["Rh", "1c", 0.5, 0.5, 0.5], ["Rh", "1d", 0, 0, 0.5], ["Rh", "2g", 0, 0.5, 0.8489], ["Ge", "1b", 0.5, 0.5, 0], ["Ge", "2g", 0, 0.5, 0.6258]], "relaxed_in": "r²SCAN", "starting_structure": "a calculated one from the Alexandria database"}, "ground_state": {"method": "r²SCAN", "program": "dft", "energy_above_hull_meV_per_atom": 49, "magnetic_order": "none"}, "notes_on_the_results": {"notes": ["The plasma frequency is 3.57 eV in the ab plane and 2.98 along c, with a root mean square of 3.39. On their own k-mesh, these sums have 0.48 states per eV and atom at the Fermi level.", "The resistivity times λ is 16.0 × 10⁻¹⁶ Ω m² in the ab plane and 26.2 along c, with a harmonic mean of 18.4."]}, "run_times": {"this_property": ["r²SCAN single point with band energies (10 atoms, 256 k-points, bands at 50 k-points): 22 s on 4 vCPUs (AMD EPYC).", "r²SCAN single point with band energies, 4 runs (10 atoms, 256 k-points): from 13 s (bands at 126 k-points) to 26 s (bands at 320 k-points) on 16 vCPUs (AMD EPYC), summing to 81 s.", "BoltzTraP2, band interpolation and Boltzmann transport, 3 runs (10 atoms, 8 bands): from 3 s (50 irreducible k-points) to 4 s (288 irreducible k-points) on 4 vCPUs (AMD EPYC), summing to 10 s.", "Together these used 24 vCPU-minutes."]}}